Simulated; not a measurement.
{"formula": "MgHgTe2", "space_group": "P3m1", "property": "spin–orbit splittings at the band edges", "method": {"name": "r²SCAN with spin–orbit coupling", "program": "dft", "known_error": "In our tests on 11 semiconductors with no atom heavier than tellurium, r²SCAN's split-off energies were typically 5% under the measured ones (in Carrier and Wei, arXiv:cond-mat/0403409), while its gaps are usually too narrow, and its spin splittings have had only one test against measurement (Sakano et al., arXiv:1205.3005)."}, "notes": ["The bands, and so the gap, were made self-consistent with spin–orbit coupling, with no atom moved.", "Coordinates of k are in the reciprocal axes of the conventional cell.", "The remaining notes are on the crystal's structure and ground state.", "The ground state's two gaps alone don't show whether spin–orbit coupling has inverted the bands.", "Without spin–orbit coupling, a narrow gap in r²SCAN+rVV10 of a compound of Sb, Te, Hg or Tl can be too wide as well as too narrow.", "With spin–orbit coupling a gap in r²SCAN+rVV10 is usually too narrow, unless the bands are inverted, so it needn't be nearer the real one than the gap without."], "caution": "Some of these results are doubtful; see the notes after them.", "structure": {"cell": {"a": 4.589, "c": 7.479}, "sites": [["Mg", "1a", 0, 0, 0], ["Hg", "1b", "1/3", "2/3", 0.4932], ["Te", "1a", 0, 0, 0.6251], ["Te", "1b", "1/3", "2/3", 0.1143]], "relaxed_in": "r²SCAN+rVV10", "starting_structure": "a calculated one from the Alexandria database"}, "values": {"r²SCAN_gap_without_the_coupling_eV": 0.66, "r²SCAN_gap_with_the_coupling_eV": 0.43, "valence_top_at": "Γ", "conduction_bottom_at": "near k = (0.01, 0, 0)", "valence_split_off_energy_eV": 0.72, "valence_spin_splitting_meV": 0, "valence_spin_splitting_coefficient_α_eV_Å": 0.06, "conduction_spin_splitting_meV": 20, "conduction_spin_splitting_coefficient_α_eV_Å": 1.2}, "ground_state": {"method": "r²SCAN+rVV10", "program": "dft", "energy_above_hull_meV_per_atom": 15, "magnetic_order": "none"}, "notes_on_the_results": {"notes": ["In so narrow a gap the coupling may have inverted the bands, which this calculation doesn't check.", "r²SCAN's gap with the coupling, 0.43 eV, is well under HSE06's with spin–orbit coupling, 0.74, which can make the spin splittings many times too large.", "Without the coupling, the valence edge at Γ has three levels within 278 meV. With it, the second pair of levels there lies 190 meV lower than the first, and the third 853 meV lower. That fits one threefold level which the crystal field has split, with a split-off energy of 720 meV, though the levels' orbitals weren't examined.", "Without the coupling, the conduction edge isn't a threefold level that lies clear of the other bands, so it gets no split-off energy.", "Spins at the valence edge: the band's two branches lie within 1 meV of each other. Near Γ they part by 2αk, with a linear coefficient α of 0.06 eV Å roughly along [0 0 1] and next to nothing across it. The two branches carry next to no spin.", "Spins at the conduction edge: the band's two branches lie 20 meV apart. The edge lies 0.008 Å⁻¹ from Γ, where time reversal makes them meet, and 5.2 meV lower than the band there. Near Γ they part by 2αk, with a linear coefficient α of 1.22 eV Å across [0 0 1] and next to nothing along it. The spins circle round the point at right angles to k, in Rashba's pattern. Their component along any one axis makes up at most 50% of their squared length, with each direction of k weighted by its splitting squared. Rashba's pattern makes up 100% of the spins' squared length, with the same weights."]}, "run_times": {"this_property": ["r²SCAN single point, 2 runs (4 atoms): 7 s (75 k-points) and 11 s (320 k-points) on 4 vCPUs (AMD EPYC).", "r²SCAN single point with band energies, 2 runs (4 atoms, 240 k-points): 9 s (bands at 7 k-points) and 19 s (bands at 117 k-points) on 4 vCPUs (AMD EPYC).", "r²SCAN+SOC single point with band energies (4 atoms, 144 k-points, with a search for the band edges over many further k-points): 11 s on 16 vCPUs (AMD EPYC).", "Together these used 6.0 vCPU-minutes."]}}